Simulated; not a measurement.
{"series": "Ions by the loss of X from MoCl2X, in the gas", "what_changes": "the ligand X", "about": "These values are gathered from the members' own records, and the series may have further members that aren't given here. A pair of members is compared in the methods that have both. The methods disagree on it if two put it in opposite orders, each by more than any stated margin, and it's otherwise too close to tell if one is within that margin. Signs are counted likewise. A percentage is null where the mean size is within the margin. Agreement between methods doesn't show that they're right.", "quantities": [{"quantity": "the threshold at 0 K of dissociative attachment, with the electron on what is lost, in eV", "methods_and_checks": ["A threshold is the least energy that an electron has to bring for the parts at rest, with no barrier or resonance calculated, and a negative one means that the step gives out energy. Single points in PySCF, in a triple-zeta basis with diffuse functions (quadruple zeta for CCSD(T)), on ωB97X-D3(BJ) structures, with a shared spin–orbit shift and, unless the value is vertical, zero-point energy. A member may never have been made. Each ion has the lowest form that any start reached. Other isomers weren't searched for, and may lie lower. Thresholds of attachment aren't checked against measurements."], "members": [{"member": "e⁻ + MoCpCl2 → MoCl2 + Cp⁻ (X = Cp)", "ωB97M-V": 2.01, "PBE0-D3(BJ)": 2.01, "r²SCAN-D4": 1.98, "B2GP-PLYP-D3(BJ)": 2.12, "CCSD(T)": 2.14}, {"member": "e⁻ + MoHCl2 → MoCl2 + H⁻ (X = H)", "ωB97M-V": 1.71, "PBE0-D3(BJ)": 1.8, "r²SCAN-D4": 1.81, "B2GP-PLYP-D3(BJ)": 1.91, "CCSD(T)": 1.74}, {"member": "e⁻ + MoMeCl2 → MoCl2 + CH3⁻ (X = Me)", "ωB97M-V": 2.41, "PBE0-D3(BJ)": 2.53, "r²SCAN-D4": 2.51, "B2GP-PLYP-D3(BJ)": 2.53, "CCSD(T)": 2.4}, {"member": "e⁻ + MoFCl2 → MoCl2 + F⁻ (X = F)", "ωB97M-V": 1.88, "PBE0-D3(BJ)": 1.89, "r²SCAN-D4": 2.01, "B2GP-PLYP-D3(BJ)": 1.87, "CCSD(T)": 1.86}, {"member": "e⁻ + MoCl3 → MoCl2 + Cl⁻ (X = Cl)", "ωB97M-V": 0.35, "PBE0-D3(BJ)": 0.43, "r²SCAN-D4": 0.47, "B2GP-PLYP-D3(BJ)": 0.48, "CCSD(T)": 0.41}, {"member": "e⁻ + MoCl2Br → MoCl2 + Br⁻ (X = Br)", "ωB97M-V": 0.0, "PBE0-D3(BJ)": 0.09, "r²SCAN-D4": 0.13, "B2GP-PLYP-D3(BJ)": 0.19, "CCSD(T)": 0.05}, {"member": "e⁻ + MoCl2I → MoCl2 + I⁻ (X = I)", "ωB97M-V": -0.43, "PBE0-D3(BJ)": -0.3, "r²SCAN-D4": -0.28, "B2GP-PLYP-D3(BJ)": -0.14, "CCSD(T)": -0.33}, {"member": "e⁻ + MoCl2(NH2) → MoCl2 + NH2⁻ (X = NH2, amido)", "ωB97M-V": 2.96, "PBE0-D3(BJ)": 3.06, "r²SCAN-D4": 3.05, "B2GP-PLYP-D3(BJ)": 3.06, "CCSD(T)": 2.97}, {"member": "e⁻ + MoCl2(NMe2) → MoCl2 + NMe2⁻ (X = NMe2, dimethylamido)", "ωB97M-V": 2.85, "PBE0-D3(BJ)": 2.93, "r²SCAN-D4": 2.88, "B2GP-PLYP-D3(BJ)": 3.09, "CCSD(T)": 3.0}, {"member": "e⁻ + MoCl2(OH) → MoCl2 + OH⁻ (X = OH, hydroxo)", "ωB97M-V": 2.55, "PBE0-D3(BJ)": 2.61, "r²SCAN-D4": 2.66, "B2GP-PLYP-D3(BJ)": 2.58, "CCSD(T)": 2.52}, {"member": "e⁻ + MoCl2(OMe) → MoCl2 + OCH3⁻ (X = OMe, methoxo)", "ωB97M-V": 2.32, "PBE0-D3(BJ)": 2.34, "r²SCAN-D4": 2.39, "B2GP-PLYP-D3(BJ)": 2.47, "CCSD(T)": 2.4}, {"member": "e⁻ + MoCl2(OEt) → MoCl2 + OEt⁻ (X = OEt, ethoxo)", "ωB97M-V": 2.26, "PBE0-D3(BJ)": 2.27, "r²SCAN-D4": 2.29, "B2GP-PLYP-D3(BJ)": 2.4, "CCSD(T)": 2.32}], "agreement": {"margin": 0.05, "all methods": {"on_each_member's_sign": {"agree": 11, "disagree": 0, "too_close_to_tell": 1}, "on_each_pair's_order": {"agree": 61, "disagree": 0, "too_close_to_tell": 5}}, "PBE0-D3(BJ) against ωB97M-V": {"on_each_member's_sign": {"agree": 11, "disagree": 0, "too_close_to_tell": 1}, "on_each_pair's_order": {"agree": 66, "disagree": 0}, "mean_difference": 0.0658, "mean_absolute_difference_as_percent_of_the_mean_size": 3.6, "mean_absolute_difference_in_changes_between_members_as_percent_of_their_mean_size": 4.2}, "r²SCAN-D4 against ωB97M-V": {"on_each_member's_sign": {"agree": 11, "disagree": 0, "too_close_to_tell": 1}, "on_each_pair's_order": {"agree": 65, "disagree": 0, "too_close_to_tell": 1}, "mean_difference": 0.0858, "mean_absolute_difference_as_percent_of_the_mean_size": 5.0, "mean_absolute_difference_in_changes_between_members_as_percent_of_their_mean_size": 4.7}, "B2GP-PLYP-D3(BJ) against ωB97M-V": {"on_each_member's_sign": {"agree": 11, "disagree": 0, "too_close_to_tell": 1}, "on_each_pair's_order": {"agree": 63, "disagree": 0, "too_close_to_tell": 3}, "mean_difference": 0.141, "mean_absolute_difference_as_percent_of_the_mean_size": 7.9, "mean_absolute_difference_in_changes_between_members_as_percent_of_their_mean_size": 7.7}, "CCSD(T) against ωB97M-V": {"on_each_member's_sign": {"agree": 11, "disagree": 0, "too_close_to_tell": 1}, "on_each_pair's_order": {"agree": 64, "disagree": 0, "too_close_to_tell": 2}, "mean_difference": 0.0508, "mean_absolute_difference_as_percent_of_the_mean_size": 3.4, "mean_absolute_difference_in_changes_between_members_as_percent_of_their_mean_size": 5.5}}}, {"quantity": "the threshold at 0 K of dissociative ionisation, in eV", "methods_and_checks": ["A threshold is the least energy that an electron has to bring for the parts at rest, with no barrier or resonance calculated, and a negative one means that the step gives out energy. Single points in PySCF, in a triple-zeta basis with diffuse functions (quadruple zeta for CCSD(T)), on ωB97X-D3(BJ) structures, with a shared spin–orbit shift and, unless the value is vertical, zero-point energy. A member may never have been made. Each ion has the lowest form that any start reached. Other isomers weren't searched for, and may lie lower. The check that follows covers only the members that are marked as within it. On 16 measured thresholds of dissociative ionisation (of halomethanes, three hydrides and three carbonyls), ωB97M-V is off by a mean of 0.25 eV (2.1%), which passes the limit of 3% that was set beforehand, as do its trends."], "members": [{"member": "e⁻ + MoCpCl2 → MoCl2⁺ + Cp + 2 e⁻ (X = Cp)", "ωB97M-V": 12.49, "PBE0-D3(BJ)": 12.38, "r²SCAN-D4": 12.19, "B2GP-PLYP-D3(BJ)": 12.52, "CCSD(T)": 12.57}, {"member": "e⁻ + MoHCl2 → MoCl2⁺ + H + 2 e⁻ (X = H)", "ωB97M-V": 11.16, "PBE0-D3(BJ)": 11.02, "r²SCAN-D4": 11.01, "B2GP-PLYP-D3(BJ)": 10.97, "CCSD(T)": 11.08}, {"member": "e⁻ + MoMeCl2 → MoCl2⁺ + CH3 + 2 e⁻ (X = Me)", "ωB97M-V": 11.15, "PBE0-D3(BJ)": 11.09, "r²SCAN-D4": 10.91, "B2GP-PLYP-D3(BJ)": 11.04, "CCSD(T)": 11.08}, {"member": "e⁻ + MoFCl2 → MoCl2⁺ + F + 2 e⁻ (X = F)", "ωB97M-V": 13.91, "PBE0-D3(BJ)": 13.75, "r²SCAN-D4": 13.82, "B2GP-PLYP-D3(BJ)": 13.78, "CCSD(T)": 13.83}, {"member": "e⁻ + MoCl3 → MoCl2⁺ + Cl + 2 e⁻ (X = Cl)", "ωB97M-V": 12.62, "PBE0-D3(BJ)": 12.59, "r²SCAN-D4": 12.57, "B2GP-PLYP-D3(BJ)": 12.55, "CCSD(T)": 12.55}, {"member": "e⁻ + MoCl2Br → MoCl2⁺ + Br + 2 e⁻ (X = Br)", "ωB97M-V": 11.92, "PBE0-D3(BJ)": 11.99, "r²SCAN-D4": 11.98, "B2GP-PLYP-D3(BJ)": 11.98, "CCSD(T)": 11.93}, {"member": "e⁻ + MoCl2I → MoCl2⁺ + I + 2 e⁻ (X = I)", "ωB97M-V": 11.19, "PBE0-D3(BJ)": 11.3, "r²SCAN-D4": 11.25, "B2GP-PLYP-D3(BJ)": 11.33, "CCSD(T)": 11.23}, {"member": "e⁻ + MoCl2(NH2) → MoCl2⁺ + NH2 + 2 e⁻ (X = NH2, amido)", "ωB97M-V": 12.32, "PBE0-D3(BJ)": 12.24, "r²SCAN-D4": 12.1, "B2GP-PLYP-D3(BJ)": 12.26, "CCSD(T)": 12.31}, {"member": "e⁻ + MoCl2(NMe2) → MoCl2⁺ + NMe2 + 2 e⁻ (X = NMe2, dimethylamido)", "ωB97M-V": 12.01, "PBE0-D3(BJ)": 11.96, "r²SCAN-D4": 11.81, "B2GP-PLYP-D3(BJ)": 12.11, "CCSD(T)": 12.14}, {"member": "e⁻ + MoCl2(OH) → MoCl2⁺ + OH + 2 e⁻ (X = OH, hydroxo)", "ωB97M-V": 12.94, "PBE0-D3(BJ)": 12.82, "r²SCAN-D4": 12.79, "B2GP-PLYP-D3(BJ)": 12.87, "CCSD(T)": 12.92}, {"member": "e⁻ + MoCl2(OMe) → MoCl2⁺ + OCH3 + 2 e⁻ (X = OMe, methoxo)", "ωB97M-V": 12.48, "PBE0-D3(BJ)": 12.35, "r²SCAN-D4": 12.3, "B2GP-PLYP-D3(BJ)": 12.53, "CCSD(T)": 12.56}, {"member": "e⁻ + MoCl2(OEt) → MoCl2⁺ + OEt + 2 e⁻ (X = OEt, ethoxo)", "note": "OEt keeps 1 imaginary mode, of up to 64i cm⁻¹, which pushing the atoms that way didn't remove.", "ωB97M-V": 12.5, "PBE0-D3(BJ)": 12.37, "r²SCAN-D4": 12.31, "B2GP-PLYP-D3(BJ)": 12.57, "CCSD(T)": 12.6}], "agreement": {"margin": 0.05, "all methods": {"on_each_member's_sign": {"agree": 12, "disagree": 0}, "on_each_pair's_order": {"agree": 56, "disagree": 2, "too_close_to_tell": 8}}, "PBE0-D3(BJ) against ωB97M-V": {"on_each_member's_sign": {"agree": 12, "disagree": 0}, "on_each_pair's_order": {"agree": 59, "disagree": 0, "too_close_to_tell": 7}, "mean_difference": -0.0692, "mean_absolute_difference_as_percent_of_the_mean_size": 0.8, "mean_absolute_difference_in_changes_between_members_as_percent_of_their_mean_size": 10.1}, "r²SCAN-D4 against ωB97M-V": {"on_each_member's_sign": {"agree": 12, "disagree": 0}, "on_each_pair's_order": {"agree": 59, "disagree": 1, "too_close_to_tell": 6}, "mean_difference": -0.137, "mean_absolute_difference_as_percent_of_the_mean_size": 1.3, "mean_absolute_difference_in_changes_between_members_as_percent_of_their_mean_size": 14.0}, "B2GP-PLYP-D3(BJ) against ωB97M-V": {"on_each_member's_sign": {"agree": 12, "disagree": 0}, "on_each_pair's_order": {"agree": 57, "disagree": 0, "too_close_to_tell": 9}, "mean_difference": -0.015, "mean_absolute_difference_as_percent_of_the_mean_size": 0.7, "mean_absolute_difference_in_changes_between_members_as_percent_of_their_mean_size": 13.2}, "CCSD(T) against ωB97M-V": {"on_each_member's_sign": {"agree": 12, "disagree": 0}, "on_each_pair's_order": {"agree": 57, "disagree": 0, "too_close_to_tell": 9}, "mean_difference": 0.00917, "mean_absolute_difference_as_percent_of_the_mean_size": 0.5, "mean_absolute_difference_in_changes_between_members_as_percent_of_their_mean_size": 9.7}}}, {"quantity": "the threshold at 0 K of dissociative attachment, with the electron on what remains, in eV", "methods_and_checks": ["A threshold is the least energy that an electron has to bring for the parts at rest, with no barrier or resonance calculated, and a negative one means that the step gives out energy. Single points in PySCF, in a triple-zeta basis with diffuse functions (quadruple zeta for CCSD(T)), on ωB97X-D3(BJ) structures, with a shared spin–orbit shift and, unless the value is vertical, zero-point energy. A member may never have been made. Each ion has the lowest form that any start reached. Other isomers weren't searched for, and may lie lower. Thresholds of attachment aren't checked against measurements."], "members": [{"member": "e⁻ + MoCpCl2 → MoCl2⁻ + Cp (X = Cp)", "ωB97M-V": 1.44, "PBE0-D3(BJ)": 1.36, "r²SCAN-D4": 1.33, "B2GP-PLYP-D3(BJ)": 1.6, "CCSD(T)": 1.5}, {"member": "e⁻ + MoHCl2 → MoCl2⁻ + H (X = H)", "ωB97M-V": 0.11, "PBE0-D3(BJ)": 0.0, "r²SCAN-D4": 0.15, "B2GP-PLYP-D3(BJ)": 0.05, "CCSD(T)": 0.01}, {"member": "e⁻ + MoMeCl2 → MoCl2⁻ + CH3 (X = Me)", "ωB97M-V": 0.11, "PBE0-D3(BJ)": 0.07, "r²SCAN-D4": 0.05, "B2GP-PLYP-D3(BJ)": 0.12, "CCSD(T)": 0.01}, {"member": "e⁻ + MoFCl2 → MoCl2⁻ + F (X = F)", "ωB97M-V": 2.86, "PBE0-D3(BJ)": 2.74, "r²SCAN-D4": 2.96, "B2GP-PLYP-D3(BJ)": 2.86, "CCSD(T)": 2.76}, {"member": "e⁻ + MoCl3 → MoCl2⁻ + Cl (X = Cl)", "ωB97M-V": 1.58, "PBE0-D3(BJ)": 1.57, "r²SCAN-D4": 1.71, "B2GP-PLYP-D3(BJ)": 1.63, "CCSD(T)": 1.48}, {"member": "e⁻ + MoCl2Br → MoCl2⁻ + Br (X = Br)", "ωB97M-V": 0.87, "PBE0-D3(BJ)": 0.97, "r²SCAN-D4": 1.12, "B2GP-PLYP-D3(BJ)": 1.06, "CCSD(T)": 0.86}, {"member": "e⁻ + MoCl2I → MoCl2⁻ + I (X = I)", "ωB97M-V": 0.14, "PBE0-D3(BJ)": 0.29, "r²SCAN-D4": 0.39, "B2GP-PLYP-D3(BJ)": 0.41, "CCSD(T)": 0.16}, {"member": "e⁻ + MoCl2(NH2) → MoCl2⁻ + NH2 (X = NH2, amido)", "ωB97M-V": 1.28, "PBE0-D3(BJ)": 1.22, "r²SCAN-D4": 1.24, "B2GP-PLYP-D3(BJ)": 1.34, "CCSD(T)": 1.24}, {"member": "e⁻ + MoCl2(NMe2) → MoCl2⁻ + NMe2 (X = NMe2, dimethylamido)", "ωB97M-V": 0.96, "PBE0-D3(BJ)": 0.94, "r²SCAN-D4": 0.95, "B2GP-PLYP-D3(BJ)": 1.19, "CCSD(T)": 1.07}, {"member": "e⁻ + MoCl2(OH) → MoCl2⁻ + OH (X = OH, hydroxo)", "ωB97M-V": 1.9, "PBE0-D3(BJ)": 1.8, "r²SCAN-D4": 1.93, "B2GP-PLYP-D3(BJ)": 1.95, "CCSD(T)": 1.85}, {"member": "e⁻ + MoCl2(OMe) → MoCl2⁻ + OCH3 (X = OMe, methoxo)", "ωB97M-V": 1.43, "PBE0-D3(BJ)": 1.34, "r²SCAN-D4": 1.44, "B2GP-PLYP-D3(BJ)": 1.61, "CCSD(T)": 1.5}, {"member": "e⁻ + MoCl2(OEt) → MoCl2⁻ + OEt (X = OEt, ethoxo)", "note": "OEt keeps 1 imaginary mode, of up to 64i cm⁻¹, which pushing the atoms that way didn't remove.", "ωB97M-V": 1.45, "PBE0-D3(BJ)": 1.35, "r²SCAN-D4": 1.45, "B2GP-PLYP-D3(BJ)": 1.65, "CCSD(T)": 1.53}], "agreement": {"margin": 0.05, "all methods": {"on_each_member's_sign": {"agree": 10, "disagree": 0, "too_close_to_tell": 2}, "on_each_pair's_order": {"agree": 56, "disagree": 2, "too_close_to_tell": 8}}, "PBE0-D3(BJ) against ωB97M-V": {"on_each_member's_sign": {"agree": 11, "disagree": 0, "too_close_to_tell": 1}, "on_each_pair's_order": {"agree": 59, "disagree": 0, "too_close_to_tell": 7}, "mean_difference": -0.04, "mean_absolute_difference_as_percent_of_the_mean_size": 6.9, "mean_absolute_difference_in_changes_between_members_as_percent_of_their_mean_size": 9.9}, "r²SCAN-D4 against ωB97M-V": {"on_each_member's_sign": {"agree": 11, "disagree": 0, "too_close_to_tell": 1}, "on_each_pair's_order": {"agree": 59, "disagree": 1, "too_close_to_tell": 6}, "mean_difference": 0.0492, "mean_absolute_difference_as_percent_of_the_mean_size": 7.3, "mean_absolute_difference_in_changes_between_members_as_percent_of_their_mean_size": 14.2}, "B2GP-PLYP-D3(BJ) against ωB97M-V": {"on_each_member's_sign": {"agree": 11, "disagree": 0, "too_close_to_tell": 1}, "on_each_pair's_order": {"agree": 57, "disagree": 0, "too_close_to_tell": 9}, "mean_difference": 0.112, "mean_absolute_difference_as_percent_of_the_mean_size": 10.3, "mean_absolute_difference_in_changes_between_members_as_percent_of_their_mean_size": 13.5}, "CCSD(T) against ωB97M-V": {"on_each_member's_sign": {"agree": 10, "disagree": 0, "too_close_to_tell": 2}, "on_each_pair's_order": {"agree": 57, "disagree": 0, "too_close_to_tell": 9}, "mean_difference": -0.0133, "mean_absolute_difference_as_percent_of_the_mean_size": 5.9, "mean_absolute_difference_in_changes_between_members_as_percent_of_their_mean_size": 10.1}}}]}